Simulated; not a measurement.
{"formula": "K3Sr2PtO6", "space_group": "C2/m", "property": "refractive index and optical absorption", "method": {"name": "r²SCAN by independent particles, moved to HSE06's gap, without excitons, local fields, phonons or spin–orbit coupling", "program": "dft", "known_error": "We have no test on magnets, and in our tests on 54 other crystals with direct gaps over 1.2 eV, it missed the refractive index measured below the gap by 3% on average."}, "notes": ["Spin–orbit coupling, which is left out, may change the gap and this spectrum.", "The onsets share the error of HSE06's gap. In our one test on a magnet of a 4d or 5d metal HSE06's gap was about 2 eV wider than the measured one, and in 44 magnetic insulators of 3d metals it missed by 0.7 eV on average.", "The remaining notes are on the crystal's structure and ground state.", "The magnetic orders were compared without spin–orbit coupling, which is strong on Pt, and can change which is lowest.", "r²SCAN can choose the wrong magnetic order, or give one to a crystal that really has none."], "caution": "Some of these results are doubtful; see the notes after them.", "structure": {"cell": {"a": 6.082, "b": 10.465, "c": 6.455, "beta": 109.03}, "sites": [["K", "2a", 0, 0, 0], ["K", "4g", 0, 0.3373, 0], ["Sr", "4h", 0, 0.1664, 0.5], ["Pt", "2d", 0, 0.5, 0.5], ["O", "4i", 0.2811, 0, 0.6915], ["O", "8j", 0.2014, 0.362, 0.6905]], "relaxed_in": "r²SCAN", "starting_structure": "a calculated one from the Alexandria database"}, "values": {"refractive_index_at_long_wavelengths": 2.43, "electronic_permittivity": 5.88, "refractive_index_at_589_nm": 1.64, "refractive_index_at_589_nm_by_polarisation": {"at 48° from a": 1.22, "along b": 1.73, "at 29° from c": 1.89}, "birefringence_at_long_wavelengths": 0.787, "birefringence_at_589_nm": 0.665, "abbe_number": null, "onset_of_direct_absorption_at_1_per_μm_eV": 1.27, "onset_above_band_gap_eV": 0.0, "onset_of_direct_absorption_at_10_per_μm_eV": 1.28, "direct_absorption_at_589_nm_per_μm": 0.94, "efficiency_of_an_ideal_solar_cell_0.5_μm_thick_by_direct_absorption_percent": 28.1}, "ground_state": {"method": "r²SCAN", "program": "dft", "energy_above_hull_meV_per_atom": 29, "magnetic_order": "antiferromagnetic"}, "notes_on_the_results": {"notes": ["Every transition is moved up by 1.11 eV, which makes the least direct gap 1.27 eV, as in HSE06. That is also its band gap.", "The transition across r²SCAN's least direct gap is forbidden or nearly so: its Kane energy 2|p|²/m is under 0.01 eV. No transition at that point up to 3.0 eV higher has a mean Kane energy of 1 eV. But absorption is strong just above that gap, so the transition across the least direct gap doesn't describe the edge.", "Some polarisation reaches 1 per μm at 1.27 eV, and at 1.46 eV all of them do, a spread of 0.19 eV. The first polarisation lies along a and the last at 7° from c, 77° apart.", "Up to 8 eV, the mean ε₂, smoothed by 0.1 eV, has 7 peaks, of which the lowest in energy and the most prominent are 11 at 1.4 eV, 2.7 at 2.5 eV, 5.8 at 5.4 eV and 9.7 at 7.0 eV.", "Light of 589 nm lies above the direct gap, so the index there is the real part of a complex one, which we haven't tested and which can change fast with the wavelength. The mean index doesn't rise from 656 nm to 486, where it is 2.09 and 1.36, so it has no Abbe number.", "Sunlight (AM1.5G) offers 36.9 mA/cm² above the band gap of 1.27 eV, of which a film 500 nm thick on a mirror, with no reflection at its front, absorbs 31.5. With only the radiative loss of a perfect absorber with that gap, a film's efficiency would be 28.1%. That is as uncertain as the absorption near the edge.", "The shift exceeds the gap that it corrects, so the strength of the absorption near the edge is uncertain. Where that absorption is strong, the index is uncertain too, even at long wavelengths. In a magnet one shift for all transitions is crude, and those within an ion's own shell, which colour many such crystals, are missing. If p, d or f levels of Pt form a band edge, spin–orbit coupling mixes them, which can brighten a weak or forbidden transition, though not one that parity forbids, and can shrink the spread between polarisations.", "HSE06 can hold up moments and open a false gap in a compound of a 4d or 5d metal that is really a metal, as many ruthenates and molybdates are.", "The remaining notes are on the crystal's structure and ground state.", "Without a U, the gap in r²SCAN of a compound with moments on an open d shell can be several times too narrow.", "Spin–orbit coupling takes the ground state's largest spin moment from 0.35 to 0.13 μB."]}, "run_times": {"this_property": ["HSE06 single point with band energies (24 atoms, 24 k-points, bands at 8 k-points, spin-polarised): 47 s on 16 vCPUs (AMD EPYC).", "r²SCAN single point with independent-particle optics (24 atoms, 256 k-points, 211 bands, k·p interpolation between the k-points, spin-polarised): 84 s on 16 vCPUs (AMD EPYC).", "r²SCAN single point with independent-particle optics (24 atoms, 256 k-points, 1 k-point for the optics, 59 empty bands, spin-polarised): 54 s on 16 vCPUs (AMD EPYC).", "Together these used 49 vCPU-minutes."]}}